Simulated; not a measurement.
{"formula": "Pt2Ge3", "space_group": "Pnma", "property": "orbital make-up of the electronic states", "method": {"name": "r²SCAN, with Löwdin's projections of the states", "program": "our DFT code", "known_error": "In our tests on 61 crystals, our DFT code and VASP agreed within 0.05 eV on a centre and 1 point on a share nine times in ten, but another choice of orbitals often changes a share by 10 to 60% of itself, and typically moves a centre by 0.1 eV, or by 0.3 for an early metal's d and 0.7 for a metal's p."}, "notes": ["Our DFT code projects the states on free atoms' orbitals, made orthogonal by Löwdin's method, and our own script averages over energy, so counts and shares are approximate.", "A shell's centre is the mean energy of the middle 80% of its filled states, over all its element's atoms, and its marks are the means around their 10% and 90% points. Its count includes its share of the bonds, so a formally empty shell has one too.", "Energies are from the Fermi level, and states are counted down to −12 eV, or −17 for Ge 4s and Ge 4p. A shell may have gaps between its marks, so its centre is a mean and needn't be a level. Weight in a distant band can pull a mark far out, and the centre too.", "Densities of states are of both spins, and are converged to about 5%, except beside narrow peaks and in dips. Those at the Fermi level are averaged over about 0.1 eV, so beside a steep edge they take in its tail.", "The rest of the states lies in shells that aren't named, such as most elements' outer s, or in no orbital, as between the atoms. Most metals' empty p shells aren't projected on, so their neighbours' counts and shares take in part of that weight.", "These states are calculated without spin–orbit coupling, which would split Pt 5d."], "structure": {"cell": {"a": 16.409, "b": 3.452, "c": 6.213}, "sites": [["Pt", "4c", 0.0066, 0.25, 0.1964], ["Pt", "4c", 0.3295, 0.25, 0.2077], ["Ge", "4c", 0.0707, 0.25, 0.562], ["Ge", "4c", 0.2682, 0.25, 0.8402], ["Ge", "4c", 0.3883, 0.25, 0.5885]], "relaxed_in": "r²SCAN", "starting_structure": "a calculated one from the Materials Project"}, "values": {"filled_shells": {"Pt 5d": {"electrons_per_atom": 8.9, "centre_eV": -4.06, "lower_mark_eV": -6.4, "upper_mark_eV": -2.1}, "Ge 4s": {"electrons_per_atom": 1.5, "centre_eV": -8.63, "lower_mark_eV": -11.3, "upper_mark_eV": -2.6}, "Ge 4p": {"electrons_per_atom": 2.6, "centre_eV": -3.8, "lower_mark_eV": -8.2, "upper_mark_eV": -0.7}}, "states_at_the_fermi_level_per_eV_per_atom": 0.21, "mean_states_per_eV_per_atom_in_ranges_from_the_fermi_level": {"−1.5 to 0 eV": 0.39, "−0.3 to 0 eV": 0.25, "0 to 0.3 eV": 0.21, "0 to 1.5 eV": 0.28}, "shares_at_the_fermi_level_percent": {"Ge 4p": 61, "Pt 5d": 24, "Ge 4s": 8, "the rest": 7}, "states_at_the_fermi_level_per_eV_per_atom_of_its_element": {"Pt 5d": 0.13, "Ge 4s": 0.029, "Ge 4p": 0.22}}, "ground_state": {"method": "r²SCAN", "program": "our DFT code", "energy_above_hull_meV_per_atom": 0, "magnetic_order": "none"}, "notes_on_the_results": {"notes": ["Within 1.5 eV of the Fermi level the density of states, per eV and atom and averaged over about 0.1 eV, is highest (0.49) at −1.25 eV. Within 1.5 eV of the Fermi level it is lowest (0.21) at +0.25 eV.", "The remaining notes are on the crystal's structure and ground state.", "An estimate puts this formula's other structure higher. It rests on a stored DFT result in ABINIT's r²SCAN, shifted by a fit to the scale of our DFT code's r²SCAN. Only the shift depends on a structure that a learned potential relaxed."]}, "run_times": {"this_property": ["Our DFT code, r²SCAN single point with density of states (20 atoms, 180 k-points, 836-point k-mesh for the density of states): 45 s on 16 vCPUs (AMD EPYC)."]}}